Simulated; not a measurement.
{"formula": "Mn2Ir5AlB2", "space_group": "P4/mbm", "property": "magnetic ground state among collinear orders", "method": {"name": "r²SCAN", "program": "dft", "known_error": "On metals of V to Ni other than oxides and halides in our tests, it told rightly whether a magnet has a net moment or is an antiferromagnet in 82 of 96, made strong magnets' net moments 14% too large on average, and gave moments to 13 of 22 that have no magnetic order. Its competing phases and elements may have used any of our builds. Put on one zero, their energies agreed within 0.13 meV per atom in nine of ten, but about one magnetic run in fifty ended in another state."}, "notes": ["The moments are spins alone, and a site's is that within a sphere whose radius is about 0.4 of its atom's shortest bond.", "The values with spin–orbit coupling rest on a further run, with no atom moved and the spins started along c. All the others leave it out.", "Plain r²SCAN's moments in the antiferromagnetic metals that we tested were about right where the measured ones are large, but 1 to 2 μB too high where those are about 2 μB or less. Plain r²SCAN also gives moments, small or large, to many metals that have no magnetic order."], "caution": "Some of these results are doubtful; see the notes after them.", "values": {"magnetic_order": "antiferromagnetic", "kind_of_order_is_decided_in_this_method": true, "net_moment_μB_per_formula_unit": 0.0, "site_moments_μB": {"Mn": [4.02, -4.02]}, "with_spin_orbit": {"sizes_of_spin_moments_μB": {"Mn": 4.02}}, "without_it_on_the_same_k_points": {"sizes_of_spin_moments_μB": {"Mn": 4.02}}, "list_of_orders": [{"order": "the ground state's order (spins opposed in all of the Mn–Mn pairs at 2.91 Å, none at 4.68 Å and none at 4.87 Å)", "energy_meV_per_magnetic_atom": -140}, {"order": "spins opposed in all of the Mn–Mn pairs at 2.91 Å, none at 4.68 Å and half at 4.87 Å", "energy_meV_per_magnetic_atom": -88}, {"order": "spins opposed in none of the Mn–Mn pairs at 2.91 Å, none at 4.68 Å and all at 4.87 Å", "energy_meV_per_magnetic_atom": -81}, {"order": "spins opposed in none of the Mn–Mn pairs at 2.91 Å, all at 4.68 Å and half at 4.87 Å", "energy_meV_per_magnetic_atom": -80}, {"order": "parallel spins", "energy_meV_per_magnetic_atom": 0}]}, "structure": {"cell": {"a": 9.348, "c": 2.899}, "sites": [["Mn", "4g", 0.1772, 0.6772, 0], ["Ir", "2c", 0, 0.5, 0.5], ["Ir", "8j", 0.0709, 0.2132, 0.5], ["Al", "2a", 0, 0, 0], ["B", "4g", 0.3736, 0.8736, 0]], "relaxed_in": "r²SCAN", "starting_structure": "a calculated one from the Alexandria database"}, "ground_state": {"method": "r²SCAN", "program": "dft", "energy_above_hull_meV_per_atom": 0}, "notes_on_the_results": {"notes": ["By their coarse meshes of k-points, the list's energies can be several meV off.", "Spins are opposed in all of the Mn–Mn pairs at 2.90 Å. The spins form alternating (001) layers, 2.9 Å apart.", "This is the lowest state found from 11 collinear starts. The list's distances and energies, per Mn, are from rougher runs with fewer k-points, on the structure relaxed from parallel spins. With the two compared states relaxed and with the full k-points, this state lies 136 meV per Mn below parallel spins. The list leaves out further states, from −66 up."]}}